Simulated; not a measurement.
{"layers_of": "N(CH3)2", "formula": "C2H6N", "series": "Only the coverage changes.", "face": "η₂-CuAl(001)", "about": "Part of a network of reactions for the thermal atomic layer deposition of CuAl on itself. The slab was cut from the crystal at rev-vdW-DF2's lattice (a = 12.064, b = 4.085, c = 6.914 Å), and is 11.3 Å thick, with its lowest 70% of atoms held and Al and Cu outermost. That cell is monoclinic, with β = 124.9°. In rev-vdW-DF2 it had the lowest surface energy of 43 endings of 6 low-index faces that aren't polar, each in its smallest cell, at chemical potentials midway between those of the film's equilibria with its two neighbouring solids. In rev-vdW-DF2's tests of this slab with Cl, CO and an adatom, a finer k-mesh than the energies' moved an energy of adsorption by up to 0.02 eV (1.6%), a wider cell (where the site was the same) by 0.01 eV (1.1%), and more held layers by 0.05 eV (3.6%), where the percentages are of those energies' mean size. The film is taken to be this form of the crystal, though it may grow in another, or be amorphous.", "method": "Plane-wave PAW DFT in our DFT code. rev-vdW-DF2 made the structures and vibrations, from starts that learned potentials proposed, and r²SCAN+rVV10, optB88-vdW and RPBE are single points on those structures. optB88-vdW is close kin to rev-vdW-DF2, so their agreement shows little. RPBE has no dispersion, so it binds large fragments too weakly, to the slab and to each other. A star marks what is adsorbed. Energies are electronic, with no zero-point energy unless they say so. PET-MAD ran with D3 dispersion. The slab is Al60Cu55, with its lowest 80 atoms held, in a cell of 1.23 nm² by 30 Å, with a dipole correction. Its k-mesh is 2×2 shifted for structures and 3×3 shifted for energies, which are extrapolated from a Gaussian smearing of 0.2 eV. Each energy had a search for lower electronic states. rev-vdW-DF2's also tested for a magnet, and the other methods have spin only where it found one. Each layer is the lowest that was found with every copy whole and touching the slab, and with no atom of the slab over about 1.8 Å from its site. It has to repeat with the cell, so an order that doesn't fit is missed. Copies may not come within bonding distance, of about 1.25 single bonds, except by metal, Si or B atoms, or as bare P. Nothing here tests a layer against breaking up, or against a compound of the film.", "known_errors": ["Against 9 binding energies of H, O and small molecules on Ru, Rh and Ir, derived from measurements, the mean absolute error was 0.33 eV (29% of the mean size) in rev-vdW-DF2, 0.49 (43%) in r²SCAN+rVV10, 0.33 (29%) in optB88-vdW and 0.29 (25%) in RPBE. In rev-vdW-DF2, all of them were too strong. RPBE's error is mostly that of NH₃ and two alkanes, which it binds too weakly or not at all. In rev-vdW-DF2, 7 differences between them of over 0.2 eV (0.61 on average) were 25% off, and 100% had the right sign. So rev-vdW-DF2 missed our pass mark (0.2 eV and 25%, with differences under 50% off and 85% right in sign). Trends between faces are barely tested. No measured case had a halogen, a precursor or a large ligand, or was on Mo or a compound.", "Against the 7 densest layers seen in vacuum on Ru and Rh, the mean absolute error was 0.10 of a layer (17% of the mean size) in rev-vdW-DF2, 0.14 (23%) in r²SCAN+rVV10, 0.10 (17%) in optB88-vdW and 0.08 (14%) in RPBE. Ours end where one more molecule binds by under 30 kT, partly at assumed temperatures, and Cl's and Br's were 56% and 31% too dense in rev-vdW-DF2, though slow sticking may limit the measured ones. Against 2 measured falls of binding with coverage on Ru, the mean absolute error was 0.18 eV (41% of the mean size) in rev-vdW-DF2, 0.15 (34%) in r²SCAN+rVV10, 0.18 (40%) in optB88-vdW and 0.07 (16%) in RPBE. So rev-vdW-DF2 met our pass mark (20% in the layers, and 0.2 eV and 50% in the falls). No measured case was of a large ligand, or on Mo or a compound.", "For 42 random fragments and faces, a search twice as long from another seed differed by 0.010 eV a copy on average over 216 counts (4% of their mean change with coverage), and 0.24 at worst, where no atom of the slab had moved by over 0.8 Å. Where one had, it was 0.037 eV a copy on average over 69 counts (11% of their mean change with coverage), and 0.23 at worst.", "In 54 random cases with no spin in the narrower cells, VASP's r²SCAN+rVV10 gave the changes in a copy's mean energy with coverage within 0.011 eV of this program's on average (2.4% of their mean size), and 0.05 eV at worst."], "search": "At each count the learned potential PET-MAD began 64 to 96 relaxations, of ordered and random arrangements and of changes to the lowest. Another learned potential also ranked the lowest, with short anneals. DFT relaxed up to 5 of each count, and a lower one may exist.", "reaction": "2 CH4(g) + NH3(g) → N(CH3)2* + 2.5 H2(g)", "how_to_read": "A further copy's energy is the mean for those added since the row before. Structures have z from the clean slab's highest atom, and leave out H. Distances between copies leave out H.", "clean_face_in_rev-vdW-DF2": {"sides_Å": [[11.86, 0.0], [-5.73, 10.39]], "repeats_of_its_smallest_cell": 5, "work_function_eV": 4.09, "highest_atoms_Å": "Cu -0.30 7.53 -1.24; Cu -3.82 9.61 -1.24; Cu 3.22 5.45 -1.24; Cu 6.74 3.37 -1.24; Cu 10.25 1.30 -1.24; Cu 7.70 0.99 -1.13; Cu 4.18 3.06 -1.13; Cu 5.49 9.30 -1.13; Cu -2.85 7.22 -1.13; Cu 0.66 5.14 -1.13; Al -1.62 9.31 -0.19; Al 0.59 1.00 -0.19; Al 1.90 7.24 -0.19; Al 5.42 5.16 -0.19; Al 8.94 3.08 -0.19; Cu 0.84 9.46 -0.05; Cu 3.05 1.15 -0.05; Cu 4.36 7.38 -0.05; Cu 7.88 5.30 -0.05; Cu -0.47 3.23 -0.05; Al 5.52 1.32 0.00; Al 2.00 3.39 0.00; Al 3.31 9.63 0.00; Al 6.83 7.55 0.00; Al -1.51 5.47 0.00"}, "layers": [{"copies": 1, "per_nm²": 0.8, "each_further_copy_eV": {"rev-vdW-DF2": 0.72, "r²SCAN+rVV10": 0.99, "optB88-vdW": 0.58, "RPBE": 1.76, "range": "1.18 eV, 117% of their mean size (0.41 eV without RPBE)", "signs": "agree"}, "in_rev-vdW-DF2": {"copies_by_their_bonds": {"N to 2 Al": 1}, "bonds_to_the_slab_Å": {"N–Al": "2.09"}, "mean_bader_charge_e": -0.88, "work_function_eV": 3.7, "largest_move_of_a_slab_atom_Å": 0.58, "structure_Å": "C 11.27 -0.90 2.61; N 10.76 0.13 1.67; C 10.25 1.23 2.53"}}, {"copies": 2, "per_nm²": 1.6, "each_further_copy_eV": {"rev-vdW-DF2": 0.71, "r²SCAN+rVV10": 1.02, "optB88-vdW": 0.55, "RPBE": 1.71, "range": "1.16 eV, 116% of their mean size (0.47 eV without RPBE)", "signs": "agree"}, "mean_of_all_copies_eV": {"rev-vdW-DF2": 0.71, "r²SCAN+rVV10": 1.0, "optB88-vdW": 0.57, "RPBE": 1.73}, "in_rev-vdW-DF2": {"copies_by_their_bonds": {"N to 2 Al": 2}, "bonds_to_the_slab_Å": {"N–Al": "2.08"}, "to_the_nearest_other_copy_Å": "4.67", "mean_bader_charge_e": -0.9, "work_function_eV": 3.38, "largest_move_of_a_slab_atom_Å": 0.63, "structure_Å": "C 3.15 5.41 2.56; N 1.95 5.31 1.70; C 0.79 5.23 2.63; C 11.23 -0.94 2.63; N 10.74 0.11 1.70; C 10.25 1.22 2.56"}}, {"copies": 3, "per_nm²": 2.4, "mean_of_all_copies_eV": {"rev-vdW-DF2": 0.76, "r²SCAN+rVV10": 1.04, "optB88-vdW": 0.61, "RPBE": 1.81}, "in_rev-vdW-DF2": {"copies_by_their_bonds": {"N to 2 Al": 3}, "bonds_to_the_slab_Å": {"N–Al": "2.06 to 2.10"}, "to_the_nearest_other_copy_Å": "4.10 to 4.19", "mean_bader_charge_e": -0.91, "work_function_eV": 3.12, "largest_move_of_a_slab_atom_Å": 0.85, "structure_Å": "C 3.59 5.51 2.60; N 3.97 4.39 1.71; C 4.49 3.31 2.57; C -0.45 7.68 2.58; N -1.64 7.56 1.70; C -2.82 7.53 2.59; C 10.13 1.10 2.50; N 10.59 -0.05 1.69; C 10.96 -1.12 2.63"}}, {"copies": 4, "per_nm²": 3.2, "mean_of_all_copies_eV": {"rev-vdW-DF2": 0.87, "r²SCAN+rVV10": 1.13, "optB88-vdW": 0.7, "RPBE": 1.9}, "in_rev-vdW-DF2": {"copies_by_their_bonds": {"N to 2 Al": 2, "N to 1 Al": 2}, "bonds_to_the_slab_Å": {"N–Al": "1.83 to 2.08"}, "to_the_nearest_other_copy_Å": "3.65 to 3.68", "mean_bader_charge_e": -0.84, "work_function_eV": 3.49, "largest_move_of_a_slab_atom_Å": 0.86, "structure_Å": "C -0.35 7.31 2.47; N -1.59 7.14 1.68; C -2.67 6.85 2.65; C 6.54 3.82 2.62; N 5.42 3.51 1.70; C 4.21 3.40 2.54; C 2.91 11.19 2.79; N 3.24 9.95 2.13; C 3.22 8.83 3.05; C 0.89 -0.61 2.79; N 0.69 0.63 2.09; C 0.52 1.74 3.01"}}, {"copies": 5, "per_nm²": 4.1, "mean_of_all_copies_eV": {"rev-vdW-DF2": 0.98, "r²SCAN+rVV10": 1.22, "optB88-vdW": 0.81, "RPBE": 2.11}, "in_rev-vdW-DF2": {"copies_by_their_bonds": {"N to 2 Al": 2, "N to 1 Al": 2, "N to 1 Al and 1 Cu": 1}, "bonds_to_the_slab_Å": {"N–Al": "1.84 to 2.10", "N–Cu": "2.16"}, "to_the_nearest_other_copy_Å": "3.19 to 3.75", "mean_bader_charge_e": -0.82, "work_function_eV": 3.38, "largest_move_of_a_slab_atom_Å": 1.09, "structure_Å": "C 6.97 3.54 2.48; N 5.70 3.39 1.74; C 4.65 3.33 2.78; C -4.57 9.38 2.50; N -3.87 8.31 1.76; C -3.53 7.26 2.75; C 1.67 5.06 2.63; N 1.60 3.76 1.99; C 1.26 2.74 2.96; C 3.90 11.24 2.86; N 3.61 10.00 2.19; C 3.50 8.91 3.13; C -0.83 10.08 2.86; N -0.74 9.05 1.81; C -0.17 7.85 2.43"}}, {"copies": 6, "per_nm²": 4.9, "mean_of_all_copies_eV": {"rev-vdW-DF2": 1.08, "r²SCAN+rVV10": 1.29, "optB88-vdW": 0.91, "RPBE": 2.3}, "in_rev-vdW-DF2": {"copies_by_their_bonds": {"N to 1 Al": 4, "N to 2 Al": 1, "N to 1 Al and 1 Cu": 1}, "bonds_to_the_slab_Å": {"N–Al": "1.84 to 2.06", "N–Cu": "2.16"}, "to_the_nearest_other_copy_Å": "3.13 to 3.22", "mean_bader_charge_e": -0.77, "work_function_eV": 3.61, "largest_move_of_a_slab_atom_Å": 0.84, "structure_Å": "C 6.44 8.94 2.79; N 6.58 7.70 2.07; C 6.48 6.56 2.94; C 3.01 5.95 2.55; N 1.83 5.72 1.69; C 0.64 5.88 2.55; C 8.29 -0.86 3.12; N 9.19 -0.21 2.19; C 9.96 0.80 2.87; C 3.93 2.87 2.41; N 2.65 2.61 1.73; C 1.73 2.05 2.74; C 7.19 2.83 2.62; N 8.38 3.35 1.99; C 9.23 4.03 2.94; C -2.19 7.66 2.88; N -1.60 8.77 2.18; C -0.98 9.67 3.13"}}, {"copies": 7, "per_nm²": 5.7, "mean_of_all_copies_eV": {"rev-vdW-DF2": 1.42, "r²SCAN+rVV10": 1.62, "optB88-vdW": 1.25, "RPBE": 2.74}, "in_rev-vdW-DF2": {"copies_by_their_bonds": {"N to 1 Al": 7}, "bonds_to_the_slab_Å": {"N–Al": "1.83 to 1.86"}, "to_the_nearest_other_copy_Å": "3.01 to 3.13", "mean_bader_charge_e": -0.74, "work_function_eV": 3.9, "largest_move_of_a_slab_atom_Å": 0.45, "structure_Å": "C 1.45 5.19 2.62; N 1.76 3.88 2.11; C 1.60 2.84 3.11; C 7.05 9.96 2.10; N 7.04 8.53 1.98; C 6.80 7.89 3.26; C -1.65 4.03 2.76; N -1.81 5.34 2.16; C -2.26 6.26 3.18; C 6.76 1.14 3.05; N 5.69 1.65 2.23; C 4.73 2.34 3.05; C 4.23 11.05 2.90; N 3.70 9.91 2.18; C 3.24 8.90 3.11; C -1.84 9.60 3.14; N -1.26 8.90 2.02; C -0.02 8.25 2.42; C 4.54 5.52 3.01; N 5.51 5.07 2.04; C 6.76 4.56 2.57"}}, {"copies": 8, "per_nm²": 6.5, "mean_of_all_copies_eV": {"rev-vdW-DF2": 1.72, "r²SCAN+rVV10": 1.92, "optB88-vdW": 1.55, "RPBE": 3.18}, "in_rev-vdW-DF2": {"copies_by_their_bonds": {"N to 1 Al": 7, "N to 2 Al": 1}, "bonds_to_the_slab_Å": {"N–Al": "1.83 to 1.98"}, "to_the_nearest_other_copy_Å": "2.90 to 2.97", "mean_bader_charge_e": -0.77, "work_function_eV": 3.76, "largest_move_of_a_slab_atom_Å": 1.47, "structure_Å": "C 5.89 5.78 3.19; N 5.33 4.90 2.20; C 4.75 3.76 2.87; C 7.69 2.88 2.29; N 8.80 2.16 1.67; C 10.04 2.39 2.44; C 0.68 0.23 3.45; N 0.88 1.05 2.26; C 1.22 2.35 2.80; C 1.69 7.68 3.17; N 1.79 6.67 2.14; C 2.46 5.53 2.72; C 4.51 8.57 2.33; N 3.80 9.81 2.44; C 3.58 10.19 3.84; C -0.55 5.08 3.11; N -1.62 5.39 2.20; C -2.79 5.68 2.98; C 4.02 0.84 2.94; N 5.32 0.78 2.32; C 6.28 0.58 3.36; C -3.53 8.48 2.04; N -2.19 8.53 1.63; C -1.15 8.24 2.59"}}], "denser_layers": "The search stopped once further copies bound over 3.5 eV more weakly than a lone one on PET-MAD. The last rows may lie past any real saturation.", "whether_the_methods_agree_on_further_copies": {"margin_eV": 0.05, "on_each_member's_sign": {"agree": 2, "disagree": 0}, "on_each_pair's_order": {"agree": 0, "disagree": 0, "too_close_to_tell": 1}}, "doubts": ["Some of these results are doubtful; see the notes after them."], "notes_on_the_results": {"doubts": ["With 3, 4, 5, 6, 8 in the cell, atoms of the slab move by up to 1.5 Å, which the listed structures don't show. So those energies include a lifting of atoms or a rebuilding of the face, which wasn't searched for itself. They can lie several eV a cell above the lowest, so no further copy's energy is listed between such a row and the next."]}, "run_times": ["a search for a fragment's layers with the learned potential PET-MAD (205 atoms): 9,148 s on 16 vCPUs (Intel Xeon).", "anneals by molecular dynamics, and relaxations with a learned potential, and not DFT, 8 runs (124 to 187 atoms): 101 to 186 s each on one shared H100.", "relaxations with a learned potential, and not DFT, 8 runs (124 to 187 atoms): 2 to 4 s each on one shared H100.", "rev-vdW-DF2 relaxation of a slab in our DFT code, 35 runs (115 to 187 atoms): 109 to 2,212 s each on 16 vCPUs (AMD EPYC, Intel Xeon).", "rev-vdW-DF2 single point on a slab in our DFT code, with a search for lower electronic states, 10 runs (115 to 187 atoms): 36 to 1,303 s each on 16 vCPUs (AMD EPYC, Intel Xeon).", "r²SCAN+rVV10 single point on a slab in our DFT code, with a search for lower electronic states, 9 runs (115 to 187 atoms): 228 to 968 s each on 16 vCPUs (AMD EPYC, Intel Xeon).", "optB88-vdW single point on a slab in our DFT code, with a search for lower electronic states, 9 runs (115 to 187 atoms): 96 to 377 s each on 16 vCPUs (AMD EPYC, Intel Xeon).", "RPBE single point on a slab in our DFT code, with a search for lower electronic states, 9 runs (115 to 187 atoms): 50 to 185 s each on 16 vCPUs (AMD EPYC, Intel Xeon)."]}